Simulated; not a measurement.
{"formula": "Al2W3O12", "space_group": "Pbcn", "property": "relaxed structure and ground state", "method": {"name": "PBE+D3", "program": "dft", "in_general": "The crystal is relaxed with density functional theory in a plane-wave PAW code, using PBE+D3, with spin. That is PBE, a GGA functional, with the D3(BJ) correction for dispersion forces. DFT starts from a learned potential's guess (PET-MAD or PET-OMat) where that lies near the starting structure, and from the starting structure too where the guess goes far. A few collinear magnetic orders are tried wherever a moment survives, and the relaxation keeps the starting symmetry unless such an order lowers it. All this is at 0 K, for perfectly ordered crystals, without zero-point energy, spin–orbit coupling or a Hubbard U."}, "caution": "Some of these results are doubtful; see the notes after them.", "structure": {"cell": {"a": 12.638, "b": 9.116, "c": 9.196}, "sites": [["Al", "8d", 0.1201, 0.2503, 0.0352], ["W", "4c", 0, 0.5243, 0.25], ["W", "8d", 0.1449, 0.1021, 0.3802], ["O", "8d", 0.0202, 0.18, 0.4255], ["O", "8d", 0.064, 0.3649, 0.8824], ["O", "8d", 0.0969, 0.4102, 0.1659], ["O", "8d", 0.1403, 0.0915, 0.9062], ["O", "8d", 0.1719, 0.1363, 0.1927], ["O", "8d", 0.2436, 0.1813, 0.4937]], "relaxed_in": "PBE+D3", "starting_structure": "a calculated one from the Materials Project", "before_relaxation": {"space_group": "Pbcn", "cell": {"a": 12.608, "b": 9.087, "c": 9.165}, "sites": [["Al", "8d", 0.1197, 0.2502, 0.035], ["W", "4c", 0, 0.524, 0.25], ["W", "8d", 0.1449, 0.1025, 0.3806], ["O", "8d", 0.02, 0.1808, 0.4262], ["O", "8d", 0.0644, 0.365, 0.8827], ["O", "8d", 0.0966, 0.4091, 0.1653], ["O", "8d", 0.14, 0.0914, 0.9075], ["O", "8d", 0.1708, 0.1366, 0.1924], ["O", "8d", 0.2445, 0.1818, 0.4933]]}}, "values": {"volume_Å3_per_atom": 15.58, "density_g_per_cm3": 5.0, "formation_energy_eV_per_atom": -2.41, "band_gap_eV": 4.51, "least_direct_gap_eV": 4.57, "magnetic_order": "none"}, "notes_on_the_results": {"notes": ["Relaxed Al₂W₃O₁₂: space group Pbcn, 68 atoms in the primitive cell, 15.58 Å³ per atom, 5.00 g/cm³", "Neighbours: Al has 6 O at 1.87 to 1.92 Å [AlO₆ octahedron]. W1 and W2 have 4 O at 1.78 Å [WO₄ tetrahedron]. O1, O2, O3, O4, O5 and O6 have 1 W at 1.78 Å and 1 Al at 1.87 to 1.92 Å (W–O–Al 140 to 175°). The shortest Al–W distance is 3.46 Å.", "Formation energy: −2.410 eV per atom, from fcc Al (space group Fm-3m), bcc W (space group Im-3m) and O₂ molecules.", "D3's coefficients for W aren't steady in this crystal. As its lengths go from 85% to 102%, their change moves D3's energy by 31 meV per atom, by the program s-dftd3. In our tests of HSE06+D3, crystals in which it moved by over 8 meV per atom typically came out 2% larger in volume than in r²SCAN+rVV10, and others 3% smaller. So this cell and its energy may be false.", "Magnetism: no moments survive from a start with parallel spins.", "Band gap (PBE+D3): 4.51 eV, indirect, from Γ to a point near k = (0, 0.42, 0). At their nearest, the two edges' k-points lie 0.29 Å⁻¹ apart. The least direct gap is 4.57 eV, at a point near k = (0, 0.18, 0). Here k is in the reciprocal axes of the conventional cell."], "on_the_method": {"caveats": ["D3's coefficients for W aren't steady in this crystal. As its lengths go from 85% to 102%, their change moves D3's energy by 31 meV per atom, by the program s-dftd3. In our tests of HSE06+D3, crystals in which it moved by over 8 meV per atom typically came out 2% larger in volume than in r²SCAN+rVV10, and others 3% smaller. So this cell and its energy may be false.", "D3's coefficients change steeply with this crystal's size, which may have given it a false cell, energy, modulus or magnetic order."]}}, "run_times": {"this_calculation": ["The learned potential PET-MAD, first guess at the structure, which DFT may not use (68 atoms): 32 s on 4 vCPUs (AMD EPYC).", "PBE+D3 single point, 2 runs (68 atoms): 16 s (36 k-points) and 17 s (8 k-points, spin-polarised) on 16 vCPUs (Intel Xeon).", "PBE+D3 relaxation (68 atoms, 8 k-points, 5 steps): 16 s on 16 vCPUs (AMD EPYC).", "PBE+D3 single point with band energies, 3 runs (68 atoms, 8 k-points): from 13 s (bands at 7 k-points) to 35 s (bands at 48 k-points) on 16 vCPUs (AMD EPYC), summing to 72 s.", "s-dftd3, D3 dispersion energies at several volumes (68 atoms): 2 s on 4 vCPUs (AMD EPYC).", "Together these used 35 vCPU-minutes."]}}